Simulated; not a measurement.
{"formula": "MnFe2Co", "space_group": "I4/mmm", "property": "electric field gradients and quadrupole couplings", "method": {"name": "r²SCAN", "program": "dft", "known_error": "In our tests on 74 crystals, none a known magnet or with a U, 83 quadrupole couplings lay typically 10% from the measured ones, but small ones can be far off, and in four salts with nearly degenerate d orbitals Fe's Mössbauer splittings were mostly 1.6 to 3 times too large."}, "notes": ["The gradients are for atoms at rest. Vzz is the tensor's principal value of largest size. A coupling is the size of eQVzz/h, for the isotope's tabulated quadrupole moment Q (Stone, IAEA, INDC(NDS)-0833, 2021).", "The gradients are those of the magnetic state, whose order, uneven filling of the orbitals or slight distortion can give a site a gradient or an asymmetry that the structure's symmetry forbids. Where it makes a site's atoms differ, the largest is given. An NQR line leaves out the hyperfine field of that order, which would split it.", "The remaining notes are on the crystal's structure and ground state.", "r²SCAN puts the magnetic metals Cr, Fe and Co too low in energy beside many of their compounds, so one that has been made can seem unstable, most of all where that element is among its competing phases.", "r²SCAN can give a metal moments that are too large, or that the real one lacks, and can choose the wrong order."], "caution": "Some of these results are doubtful; see the notes after them.", "values": {"sites": {"Mn": {"Vzz_1e21_V_per_m2": -0.41, "asymmetry": 0.0, "isotope": "55Mn", "quadrupole_coupling_size_MHz": 3.24, "highest_NQR_line_MHz": 0.971}, "Fe": {"Vzz_1e21_V_per_m2": 3.29, "asymmetry": 0.0}, "Co": {"Vzz_1e21_V_per_m2": -2.32, "asymmetry": 0.0, "Vzz_axis": "along c", "isotope": "59Co", "quadrupole_coupling_size_MHz": 23.6, "highest_NQR_line_MHz": 5.05}}}, "structure": {"cell": {"a": 3.59, "c": 7.286}, "sites": [["Mn", "2a", 0, 0, 0], ["Fe", "4d", 0, 0.5, 0.25], ["Co", "2b", 0, 0, 0.5]], "relaxed_in": "r²SCAN", "starting_structure": "a calculated one from the Alexandria database"}, "ground_state": {"method": "r²SCAN", "program": "dft", "energy_above_hull_meV_per_atom": 195, "magnetic_order": "ferrimagnetic"}, "notes_on_the_results": {"notes": ["By Löwdin's projections, Co's d orbitals hold 7.86 electrons, and dxy + dx²−y² − (dxz + dyz)/2 − dz² is +0.04, with z along the axis of Vzz. These counts move charge from anions to cations, so they compare only between sites with like neighbours, and to about 0.03 electron. A positive imbalance makes Vzz more positive, but uneven p orbitals, which aren't counted, often outweigh it.", "At Mn and Fe, a coarser mesh of k-points may change the gradient by up to a quarter, or by 0.04 × 10²¹ V/m² where it is small."]}, "run_times": {"this_property": ["r²SCAN single point with electric field gradients, 2 runs (4 atoms, spin-polarised): 34 s (8,192 k-points) and 67 s (21,296 k-points) on 16 vCPUs (AMD EPYC).", "r²SCAN single point (4 atoms, 4,500 k-points, spin-polarised): 84 s on 4 vCPUs (AMD EPYC).", "Together these used 33 vCPU-minutes."]}}